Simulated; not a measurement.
{"formula": "YScGe2", "space_group": "Amm2", "property": "relaxed structure and formation energy", "method": {"name": "r²SCAN", "program": "dft", "known_error": "On alloys and other crystals with few anions or none in our tests, it missed measured formation enthalpies by 0.05 eV per atom and volumes by 1.5% on average. Its competing phases and elements may have used any of our builds. Put on one zero, their energies agreed within 0.13 meV per atom in nine of ten, but about one magnetic run in fifty ended in another state."}, "notes": ["A learned potential took the relaxation's first steps, and DFT finished it. No distortion of lower symmetry was looked for, except any that an order of spins or orbitals brings, so the crystal may be unstable against one.", "The hull is built from a list of measured and predicted phases of these elements, in the same method. Most of those were relaxed by a learned potential and then loosely by DFT, which in a few left the potential's cell as it was.", "In our tests the cohesive energies of 22 transition metals missed by 0.4 eV per atom on average, and a compound carries its elements' errors in proportion.", "The states at the Fermi level are averaged over about 0.1 eV.", "A label such as Ge1 counts that element's sites, in the structure's order.", "The formation energy is relative to hcp Y (ferromagnetic in r²SCAN, unlike the real metal; the moments lower that metal by about 40 meV per Y atom), hcp Sc (ferromagnetic in r²SCAN, unlike the real metal; the moments lower that metal by about 40 meV per Sc atom) and diamond Ge.", "Our list of phases has no other structure of this formula, so none was compared."], "structure": {"cell": {"a": 3.865, "b": 4.165, "c": 10.427}, "sites": [["Y", "2a", 0, 0, 0], ["Sc", "2b", 0.5, 0, 0.275], ["Ge", "2a", 0, 0, 0.726], ["Ge", "2b", 0.5, 0, 0.5528]], "relaxed_in": "r²SCAN", "before_relaxation": {"source": "a calculated one from the Alexandria database", "space_group": "Amm2", "cell": {"a": 3.891, "b": 4.172, "c": 10.457}, "sites": [["Y", "2a", 0, 0, 0], ["Sc", "2b", 0.5, 0, 0.2744], ["Ge", "2a", 0, 0, 0.726], ["Ge", "2b", 0.5, 0, 0.5516]]}}, "values": {"formation_energy_eV_per_atom": -0.905, "energy_above_hull_meV_per_atom": 33, "cohesive_energy_eV_per_atom": 4.88, "band_gap_eV": 0.0, "states_at_fermi_level_per_eV_per_atom": 0.47, "unenhanced_sommerfeld_coefficient_mJ_per_K2_per_mol_of_atoms": 1.1, "density_g_per_cm3": 5.52, "volume_Å3_per_atom": 20.98, "magnetic_order": "none", "dimensions_of_bonding": 3, "is_polar": true, "nearest_neighbours_Å": {"Ge–Ge": 2.64, "Y–Ge": 2.86, "Sc–Ge": 2.89}, "neighbours": {"Y": "7 Ge (1 at 2.86, 4 at 2.89 and 2 at 3.14 Å) and 6 Sc (2 at 3.46 and 4 at 3.68 Å)", "Sc": "7 Ge (4 at 2.89, 1 at 2.90 and 2 at 3.12 Å) and 6 Y (2 at 3.46 and 4 at 3.68 Å)", "Ge1": "2 Ge at 2.64 Å, 3 Y (1 at 2.86 and 2 at 3.14 Å) and 4 Sc at 2.89 Å", "Ge2": "2 Ge at 2.64 Å, 4 Y at 2.89 Å and 3 Sc (1 at 2.90 and 2 at 3.12 Å)"}, "shortest_distances_of_other_pairs_Å": {"Y–Y": 3.87, "Sc–Sc": 3.87}, "lowest_mixture_of_other_formulas": [{"formula": "Y2Sc3Ge4", "space_group": "P2_1/c", "share_of_atoms": 0.562, "formation_energy_eV_per_atom": -1.011, "structure_is_by_analogy": true}, {"formula": "Y2Ge3", "space_group": "Fmmm", "share_of_atoms": 0.312, "formation_energy_eV_per_atom": -0.826, "structure_is_from": "our own calculations"}, {"formula": "ScGe", "space_group": "Cmcm", "share_of_atoms": 0.125, "formation_energy_eV_per_atom": -0.895, "structure_is_from": "the Materials Project"}], "energy_above_that_mixture_meV_per_atom": 33}, "notes_on_the_results": {"notes": ["The relaxed crystal is itself among the listed phases, one from Alexandria.", "No lower state came from starting with parallel or opposed spins."]}, "run_times": {"relaxation_and_ground_state": ["The learned potential PET-MAD, first guess at the structure, which DFT may not use (4 atoms): 11 s on 4 vCPUs (AMD EPYC).", "r²SCAN single point, 11 runs: from 5 s (4 atoms, 420 k-points, light settings) to 30 s (8 atoms, 200 k-points, spin-polarised, light settings) on 4 vCPUs (AMD EPYC), summing to 2.9 min.", "r²SCAN single point (8 atoms, 240 k-points, spin-polarised, light settings): 12 s on 16 vCPUs (AMD EPYC).", "r²SCAN relaxation (4 atoms, 480 k-points, 7 steps): 13 s on 4 vCPUs (AMD EPYC).", "r²SCAN relaxation (4 atoms, 2,496 k-points, 4 steps): 20 s on 16 vCPUs (AMD EPYC).", "r²SCAN single point with band energies (4 atoms, 576 k-points, bands at 415 k-points): 22 s on 4 vCPUs (AMD EPYC).", "Together these used 23 vCPU-minutes."]}}